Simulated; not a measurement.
{"formula": "VMn5Al4", "space_group": "P4/mmm", "property": "Bader charges", "method": {"name": "r²SCAN, with Bader's analysis of the density", "program": "our DFT code", "known_error": "In our tests on over 100 crystals, our DFT code's and VASP's mean charges of an element differed by 0.01 e in the median, and by about 0.3 e at most, in perchlorates, where our DFT code's match a calculation with all the electrons."}, "notes": ["Sites are numbered by element in the order of the structure's list, and are given only where an element's atoms differ by 0.05 e or more.", "A Bader charge is not an oxidation state: in a salt it's usually smaller, and in an alloy it also counts how the atoms share the space.", "Our own script averages the atoms' charges, and gives any maximum of the density on a bond between two like atoms of a non-metal or metalloid to those atoms.", "Electrons between the atoms, as in an electride, count as an atom's unless the density has a maximum there.", "The remaining notes are on the crystal's structure and ground state.", "r²SCAN can give a metal moments that are too large, or that the real one lacks, and can choose the wrong order.", "r²SCAN's large moments on Mn made several metals' volumes over 5% too large in our tests."], "values": {"mean_charges_e": {"V": 0.59, "Mn": -0.51, "Al": 0.49}, "charges_of_unlike_sites_e": {"Mn1": -0.56, "Mn2": -0.44, "Mn3": -0.55, "Al1": 0.43, "Al2": 0.55}, "mean_basin_volumes_Å3": {"V": 11.8, "Mn": 15.8, "Al": 12.3}}, "structure": {"cell": {"a": 3.071, "c": 14.857}, "sites": [["V", "1a", 0, 0, 0], ["Mn", "1d", 0.5, 0.5, 0.5], ["Mn", "2h", 0.5, 0.5, 0.0958], ["Mn", "2h", 0.5, 0.5, 0.3001], ["Al", "2g", 0, 0, 0.198], ["Al", "2g", 0, 0, 0.4001]], "relaxed_in": "r²SCAN", "starting_structure": "a calculated one from the Alexandria database"}, "ground_state": {"method": "r²SCAN", "program": "our DFT code", "energy_above_hull_meV_per_atom": 51, "magnetic_order": "ferrimagnetic"}, "run_times": {"this_property": ["Our DFT code, r²SCAN single point with Bader charges (10 atoms, 676 k-points, spin-polarised): 22 s on 16 vCPUs (AMD EPYC)."]}}